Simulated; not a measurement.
{"formula": "K2CdCr2O8·2H2O", "space_group": "P-1", "property": "Seebeck coefficient against doping and temperature", "of": {"carriers": "electrons"}, "method": {"name": "Boltzmann equation at a constant relaxation time, on r²SCAN's bands with spin–orbit coupling", "program": "The DFT code and BoltzTraP2 26.3.1", "known_error": "In our only tests with gaps over 1 eV in r²SCAN, on three oxides and TiCoSb, whose gaps reach 2.2 eV, it fell short of all 14 measured coefficients, typically by a third."}, "notes": ["BoltzTraP2 interpolated the bands from 128 k-points that symmetry leaves distinct, and misses further points near the edges by about 2 meV.", "Each mass is that of one parabolic band with as many electrons and the same conductivity or Seebeck coefficient.", "The values without an axis are for grains of all orientations side by side. In so low a symmetry the axes are the conductivity's principal ones, which are found anew at each doping and temperature.", "While one sign of carrier conducts, the coefficient depends on how the relaxation time changes with energy, and not on its length. The second set of values has scattering in proportion to the density of states, which in doped crystals missed measurements by more, nearly always falling short, and sometimes had the wrong sign.", "Doping only moves the Fermi level in the static crystal's bands, which is crude at 10²¹ per cm³. Phonon drag and polarons are left out, and whether the crystal can be so doped or so heated isn't calculated.", "The remaining notes are on the crystal's structure and ground state.", "In a chromate or an alkali metal's vanadate, the gap in r²SCAN can be too wide, as four were by 15 to 23% in our tests."], "caution": "Some of these results are doubtful; see the notes after them.", "values": {"net_doping_per_cm3": [1e+18, 1e+19, 1e+20, 1e+21], "seebeck_coefficient_microvolt_per_K": {"300 K": [-710, -511, -314, -124], "600 K": [-771, -572, -374, -176], "900 K": [-806, -608, -409, -211]}, "seebeck_coefficient_with_scattering_by_density_of_states_microvolt_per_K": {"300 K": [-657, -459, -263, -85], "600 K": [-734, -536, -338, -142], "900 K": [-777, -578, -380, -182]}, "seebeck_coefficient_by_axis_microvolt_per_K": {"best conducting": {"300 K": [-725, -526, -329, -138], "600 K": [-776, -578, -379, -179], "900 K": [-805, -606, -408, -207]}, "second": {"300 K": [-688, -490, -293, -105], "600 K": [-758, -559, -361, -165], "900 K": [-802, -603, -405, -209]}, "third": {"300 K": [-696, -498, -300, -106], "600 K": [-770, -572, -374, -180], "900 K": [-816, -618, -420, -224]}}, "conductivity_over_relaxation_time_1e18_per_ohm_m_s": {"300 K": [0.0059, 0.059, 0.58, 4.9], "600 K": [0.0035, 0.035, 0.35, 3.0], "900 K": [0.0022, 0.022, 0.22, 2.0]}, "conductivity_over_relaxation_time_by_axis_1e18_per_ohm_m_s": {"best conducting": {"300 K": [0.0096, 0.096, 0.95, 8.7], "600 K": [0.0062, 0.062, 0.62, 5.5], "900 K": [0.004, 0.04, 0.39, 3.6]}, "second": {"300 K": [0.0047, 0.047, 0.45, 3.5], "600 K": [0.0024, 0.024, 0.24, 2.0], "900 K": [0.0015, 0.015, 0.14, 1.3]}, "third": {"300 K": [0.0034, 0.033, 0.33, 2.5], "600 K": [0.0019, 0.018, 0.18, 1.5], "900 K": [0.0012, 0.012, 0.12, 1.1]}}, "fermi_level_above_the_conduction_band_bottom_eV": {"300 K": [-0.16, -0.1, -0.04, 0.04], "600 K": [-0.37, -0.25, -0.13, 0.0], "900 K": [-0.61, -0.44, -0.26, -0.07]}, "conductivity_mass_in_electron_masses": {"300 K": [4.8, 4.8, 4.9, 5.8], "600 K": [8.0, 8.0, 8.2, 9.3], "900 K": [13, 13, 13, 14]}, "seebeck_mass_in_electron_masses": {"300 K": [5.3, 5.3, 5.3, 4.7], "600 K": [4.3, 4.3, 4.2, 3.9], "900 K": [3.8, 3.8, 3.7, 3.5]}, "highest_power_factor_over_relaxation_time_1e10_W_per_m_K2_s": {"300 K": 8.6, "600 K": 9.5, "900 K": 8.8}, "doping_at_that_power_factor_per_cm3": {"300 K": 5e+20, "600 K": 8e+20, "900 K": 1e+21}, "seebeck_coefficient_at_that_power_factor_microvolt_per_K": {"300 K": -180, "600 K": -196, "900 K": -211}, "gap_of_these_bands_eV": 3.0}, "structure": {"cell": {"a": 5.906, "b": 6.417, "c": 7.573, "alpha": 109.42, "beta": 96.54, "gamma": 109.66}, "sites": [["K", "2i", 0.3532, 0.7043, 0.241], ["Cd", "1a", 0, 0, 0], ["Cr", "2i", 0.3234, 0.6531, 0.7595], ["O", "2i", 0.0681, 0.9727, 0.2895], ["O", "2i", 0.1101, 0.6805, 0.8799], ["O", "2i", 0.2395, 0.366, 0.6202], ["O", "2i", 0.355, 0.8118, 0.6314], ["O", "2i", 0.4103, 0.26, 0.0829], ["H", "2i", 0.0621, 0.1474, 0.6832], ["H", "2i", 0.1254, 0.1276, 0.4016]], "relaxed_in": "r²SCAN", "starting_structure": "a calculated one from the Open Quantum Materials Database"}, "ground_state": {"method": "r²SCAN", "program": "dft", "energy_above_hull_meV_per_atom": 0, "magnetic_order": "none"}, "notes_on_the_results": {"notes": ["The bands have a gap of 3.00 eV, against a gap of 3.01 eV without spin–orbit coupling.", "Within 0.3 eV of their bottom, the conduction bands have minima at Γ (one valley), at the zone-boundary point k = (0.5, −0.5, 0) (one valley), at a point near k = (0, 0.28, −0.27) (one valley, 0.16 eV higher) and at Γ (one valley, 0.26 eV higher). Here k is in the reciprocal axes of the conventional cell. Valleys with a barrier of under 15 meV between them count as one.", "The highest power factor is sought among the dopings of 10¹⁷ to 10²¹ per cm³ that give the coefficient the carriers' own sign, and leave the Fermi level within 0.5 eV of the gap. At 900 K it is still rising at one of those limits."]}, "run_times": {"this_property": ["r²SCAN+SOC single point with band energies, 2 runs (19 atoms, 48 k-points): 26 s (bands at 86 k-points) and 27 s (bands at 82 k-points) on 16 vCPUs (AMD EPYC).", "BoltzTraP2, band interpolation and Boltzmann transport (19 atoms, 12 bands, 128 irreducible k-points): 6 s on 4 vCPUs (AMD EPYC).", "BoltzTraP2, band interpolation and search for valleys (19 atoms, 12 bands, 128 irreducible k-points): 3 s on 4 vCPUs (AMD EPYC).", "Together these used 15 vCPU-minutes."]}}